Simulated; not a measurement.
{"formula": "WMoTe2Se2", "space_group": "P3m1", "property": "band gap", "method": {"name": "HSE06, without phonons or spin–orbit coupling, but for the values that name the coupling", "program": "dft", "known_error": "In our tests on 150 semiconductors to which it gave 1 to 4 eV, HSE06 missed the measured gap by 0.3 eV on average, and was up to about 1 eV too narrow in ionic ones."}, "notes": ["HSE06's band edges were sought on its k-mesh, at points where the ground state's bands lie at or near their edges, and where its own levels pointed to a narrower gap. So a place that symmetry doesn't fix is usually taken from those bands, and is only rough.", "The change that spin–orbit coupling makes to the gap is from HSE06 made self-consistent with it.", "In our tests on 16 gaps under 4 eV, HSE06 with the coupling was 0.2 eV narrower than measured on average, and it can be 1 eV narrower in an ionic crystal.", "Coordinates of k are in the reciprocal axes of the conventional cell."], "caution": "The crystal's structure or ground state is in some doubt; see the notes after the results.", "values": {"band_gap_eV": 1.0, "gap_type": "indirect", "valence_top_at": "Γ", "conduction_bottom_at": "near k = (0.19, 0.2, 0.01)", "least_direct_gap_eV": 1.5, "least_direct_gap_at": "K", "band_gap_with_spin_orbit_eV": 0.93, "least_direct_gap_with_spin_orbit_eV": 1.19}, "structure": {"cell": {"a": 3.419, "c": 13.681}, "sites": [["W", "1a", 0, 0, 0], ["Mo", "1b", "1/3", "2/3", 0.4687], ["Te", "1a", 0, 0, 0.6041], ["Te", "1b", "1/3", "2/3", 0.8643], ["Se", "1a", 0, 0, 0.3513], ["Se", "1b", "1/3", "2/3", 0.1178]], "relaxed_in": "r²SCAN+rVV10", "starting_structure": "a calculated one from the Alexandria database"}, "ground_state": {"method": "r²SCAN+rVV10", "program": "dft", "energy_above_hull_meV_per_atom": 52, "band_gap_eV": 0.66, "band_gap_with_spin_orbit_eV": 0.61, "magnetic_order": "none"}, "notes_on_the_results": {"notes": ["The remaining notes are on the crystal's structure and ground state.", "Another structure of this formula, one from the Materials Project in space group P-3m1, lies 18 meV per atom below the crystal."]}, "run_times": {"this_property": ["HSE06 single point with band energies, 2 runs (6 atoms): 12 s (36 k-points, bands at 1 k-point) and 37 s (144 k-points, bands at 5 k-points) on 16 vCPUs (AMD EPYC).", "HSE06 single point (6 atoms, 144 k-points): 19 s on 16 vCPUs (AMD EPYC).", "HSE06+SOC single point with band energies (6 atoms, 36 k-points, bands at 1 k-point): 45 s on 16 vCPUs (AMD EPYC).", "Together these used 30 vCPU-minutes."]}}